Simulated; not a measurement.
{"formula": "AgCuPSe4", "space_group": "I-4", "property": "surface energy and work function", "of": {"face": "(0 0 1)", "terminations": ["half a plane of AgCu, with 2 Se at 1.22 Å beneath it as cut", "half a plane of AgCu, with 2 Se at 1.22 Å beneath it as cut"]}, "method": {"name": "r²SCAN+rVV10 on a slab", "program": "dft", "known_error": "In our r²SCAN tests, work functions were 0.2 eV too low on average and up to 0.7 (37 faces of 16 crystals), and five elements' mean surface energies within 21% of measurement; compounds' are untested."}, "notes": ["The surface stress is rough: in our test on one face of a metal, it went from 0.8 to 1.9 N/m with the mesh and the thickness.", "The cut leaves half of one plane on each side, and a face that ends in a whole plane can have very different values.", "The cut breaks 5.4 Ag–Se (2.61 Å) and 5.4 Cu–Se (2.36 Å) bonds per nm², for the two new faces together.", "The slab's two sides end in the same planes, but their atoms may lie differently, so its energy and stress are their means, and any pair of numbers has one for each.", "The slab is bare and stoichiometric. A learned potential (PET-OMat) chose its cut and starting positions, from which r²SCAN+rVV10 relaxed it, with its middle held. A reconstruction may have been missed, and no other thickness was tried."], "caution": "Some of these results are doubtful; see the notes after them.", "values": {"mean_surface_energy_J_per_m2": 0.47, "work_function_eV": [5.66, 5.73], "mean_tensile_surface_stress_averaged_over_directions_N_per_m": -0.2, "outer_atoms_move_out_from_slab_middle_A": [{"Cu": -1.85, "Ag": -1.15}, {"Cu": -1.78, "Ag": -1.44}]}, "structure": {"cell": {"a": 6.094, "c": 9.164}, "sites": [["Ag", "2a", 0, 0, 0], ["Cu", "2b", 0, 0, 0.5], ["P", "2c", 0, 0.5, 0.25], ["Se", "8g", 0.2092, 0.2585, 0.3672]], "relaxed_in": "r²SCAN+rVV10", "starting_structure": "a calculated one from the Alexandria database", "slab": {"atoms": 42, "thickness_A": 13.7, "surface_cell": {"a": 6.09, "b": 12.19, "gamma": 90.0}}}, "ground_state": {"method": "r²SCAN+rVV10", "program": "dft", "energy_above_hull_meV_per_atom": 45, "magnetic_order": "none"}, "notes_on_the_results": {"notes": ["Relaxing forms new Cu–Se bonds of 2.38 Å in place of severed ones.", "It moves Cu atoms by up to 2.0 Å, so the values are of a face that has rearranged, and may no longer end as it was cut.", "Another cut of this face gives 0.45 J/m², as the mean of its two sides.", "Another cut of this face gives 0.46 J/m², as the mean of its two sides."]}, "run_times": {"this_property": ["The learned potential PET-OMat, first guess at the structure, which DFT may not use (7 atoms): 10 s on 4 vCPUs (Intel Xeon).", "The learned potential PET-OMat, screening and relaxations of candidate slabs, 3 runs (at most 96 atoms): from 70 s (1 face) to 4.7 min (13 faces) on 16 vCPUs, summing to 7.1 min.", "r²SCAN+rVV10 relaxation in a fixed cell, 6 runs (cell with vacuum): from 57 s (21 atoms, 36 k-points, 9 steps) to 3.5 min (42 atoms, 24 k-points, 10 steps) on 16 vCPUs (AMD EPYC), summing to 12 min.", "r²SCAN+rVV10 single point, 11 runs: from 33 s (7 atoms, 1,053 k-points) to 2.0 min (42 atoms, 45 k-points, cell with vacuum) on 16 vCPUs (AMD EPYC), summing to 13 min.", "Together these used 8.7 vCPU-hours.", "These runs were for 6 cuts of its faces together."]}}